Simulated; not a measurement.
{"formula": "NaNiP3O9", "space_group": "R3", "property": "band gap", "method": {"name": "HSE06, without phonons or spin–orbit coupling", "program": "dft", "known_error": "In our tests on 44 magnetic insulators of 3d metals, HSE06 missed the measured gap, mostly an edge of absorption, by 0.7 eV on average, and was usually too wide."}, "notes": ["Excitations within a partly filled d shell can absorb light far below this gap.", "Coordinates of k are in the reciprocal axes of the conventional cell.", "The remaining notes are on the crystal's structure and ground state.", "r²SCAN+U can choose the wrong magnetic order, or give one to a crystal that really has none."], "caution": "The crystal's structure or ground state is in some doubt; see the notes after the results.", "structure": {"cell": {"a": 9.985, "c": 6.7}, "sites": [["Na", "3a", 0, 0, 0], ["Ni", "3a", 0, 0, 0.4717], ["P", "9b", 0.1109, 0.7655, 0.3444], ["O", "9b", 0.0608, 0.7158, 0.5699], ["O", "9b", 0.0769, 0.889, 0.2825], ["O", "9b", 0.1864, 0.0636, 0.6569]], "relaxed_in": "r²SCAN+U (U = 2.4 eV on Ni)", "starting_structure": "a calculated one from the Open Quantum Materials Database"}, "values": {"band_gap_eV": 6.22, "gap_type": "direct", "valence_top_at": "zone-boundary point k = (0.5, 0, 0.5)", "conduction_bottom_at": "zone-boundary point k = (0.5, 0, 0.5)", "least_direct_gap_eV": 6.22, "sizes_of_the_largest_moments_within_atomic_spheres_μB": {"Ni": 1.75}}, "ground_state": {"method": "r²SCAN+U", "program": "dft", "energy_above_hull_meV_per_atom": 20, "band_gap_eV": 5.07, "magnetic_order": "ferromagnetic", "kind_of_order_is_decided_in_this_method": false}, "notes_on_the_results": {"notes": ["Both edges belong to the minority spin.", "The remaining notes are on the crystal's structure and ground state.", "The crystal lies 20 meV per atom above another structure of this formula, one from the Materials Project in space group Pcca.", "The magnetic order is undecided, since the lowest states are too close to rank with confidence."]}, "run_times": {"this_property": ["HSE06 single point with band energies (14 atoms, 3×3×3 k-mesh, bands at 5 k-points, spin-polarised): 34 s on 16 vCPUs (Intel Xeon)."]}}